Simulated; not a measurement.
{"formula": "CrMnInC", "space_group": "P-3m1", "property": "electric field gradients and quadrupole couplings", "method": {"name": "r²SCAN", "program": "dft", "known_error": "In our tests on 74 crystals, none a known magnet or with a U, 83 quadrupole couplings lay typically 10% from the measured ones, but small ones can be far off, and in four salts with nearly degenerate d orbitals Fe's Mössbauer splittings were mostly 1.6 to 3 times too large."}, "notes": ["The gradients are for atoms at rest. Vzz is the tensor's principal value of largest size. A coupling is the size of eQVzz/h, for the isotope's tabulated quadrupole moment Q (Stone, IAEA, INDC(NDS)-0833, 2021). A site's number counts its element's sites in the structure's order.", "Spin–orbit coupling is left out, which can move the gradients at and beside In. In our tests it moved some heavy elements' by next to nothing, and Bi's in Bi₂Se₃ by over half.", "The gradients are those of the magnetic state, whose order, uneven filling of the orbitals or slight distortion can give a site a gradient or an asymmetry that the structure's symmetry forbids. Where it makes a site's atoms differ, the largest is given. An NQR line leaves out the hyperfine field of that order, which would split it.", "The remaining notes are on the crystal's structure and ground state.", "r²SCAN puts the magnetic metals Cr, Fe and Co too low in energy beside many of their compounds, so one that has been made can seem unstable, most of all where that element is among its competing phases.", "r²SCAN can give a metal moments that are too large, or that the real one lacks, and can choose the wrong order."], "caution": "Some of these results are doubtful; see the notes after them.", "structure": {"cell": {"a": 3.058, "c": 13.204}, "sites": [["Cr", "2d", "1/3", "2/3", 0.0751], ["Mn", "2d", "1/3", "2/3", 0.4259], ["In", "2d", "1/3", "2/3", 0.7475], ["C", "1a", 0, 0, 0], ["C", "1b", 0, 0, 0.5]], "relaxed_in": "r²SCAN", "starting_structure": "a calculated one from the Open Quantum Materials Database"}, "values": {"sites": {"Cr": {"Vzz_1e21_V_per_m2": 1.46, "asymmetry": 0.0, "isotope": "53Cr", "quadrupole_coupling_size_MHz": 5.29, "highest_NQR_line_MHz": 2.65}, "Mn": {"Vzz_1e21_V_per_m2": -0.56, "asymmetry": 0.0, "isotope": "55Mn", "quadrupole_coupling_size_MHz": 4.5, "highest_NQR_line_MHz": 1.35}, "In": {"Vzz_1e21_V_per_m2": -17.1, "asymmetry": 0.0, "Vzz_axis": "along c", "isotope": "115In", "quadrupole_coupling_size_MHz": 319, "highest_NQR_line_MHz": 53.2}, "C1": {"Vzz_1e21_V_per_m2": 0.07, "asymmetry": 0.0}, "C2": {"Vzz_1e21_V_per_m2": 0.59, "asymmetry": 0.0}}}, "ground_state": {"method": "r²SCAN", "program": "dft", "energy_above_hull_meV_per_atom": 12, "magnetic_order": "antiferromagnetic"}, "notes_on_the_results": {"notes": ["By Löwdin's projections, In's p orbital along the axis of Vzz holds 1.01 electrons, and the two across it 0.68 each on average. These counts move charge from anions to cations, so they compare only between sites with like neighbours, and to about 0.03 electron. In our tests such counts followed large changes of a gradient, but not always those of about 10%.", "At Cr, Mn, C1 and C2, a coarser mesh of k-points may change the gradient by up to a quarter, or by 0.04 × 10²¹ V/m² where it is small."]}, "run_times": {"this_property": ["r²SCAN single point with electric field gradients, 2 runs (16 atoms, spin-polarised): 30 s (512 k-points) and 56 s (882 k-points) on 16 vCPUs (Intel Xeon).", "r²SCAN single point (16 atoms, 512 k-points, spin-polarised): 33 s on 16 vCPUs (Intel Xeon).", "Together these used 32 vCPU-minutes."]}}